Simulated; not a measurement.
{"formula": "CuCr2S4", "space_group": "Fd-3m", "property": "shifts of the vibrations at Γ with pressure", "method": {"name": "harmonic modes at Γ, from force constants by displacements in r²SCAN, in cells with 2% less and more volume, with the shape and atoms relaxed, in the same magnetic order", "program": "The DFT code, with our own scripts for the modes and their slopes", "known_error": "In our only test on a metal, Sb, the slope was nearly twice the measured one, while in 14 insulators without moments, half of 62 measured slopes, all under 10 cm⁻¹ per GPa, were met within 0.4."}, "notes": ["A Grüneisen parameter is −d ln ν/d ln V, and a slope is that times the frequency over the bulk modulus, both at zero pressure and 0 K.", "In our tests, two codes' Grüneisen parameters differed by up to 0.15 for lines above 170 cm⁻¹, and mostly by up to 0.4 for those from 90 to 150, and none under 90 was compared. For a line near 90 cm⁻¹ that pressure softens fast, they were −5.9 and −4.4.", "In our tests on 20 non-magnetic metals in r²SCAN, 1.5 times the k-points along each axis changed the highest line's Grüneisen parameter by 3% or less in 18, and by 10 and 14% in the other two.", "The k-points can move a metal's low modes far: in our tests a denser mesh raised one by half in one metal, and made a large imaginary one real in another.", "The remaining notes are on the crystal's structure and ground state.", "Without a U, r²SCAN can turn an insulating sulfide or selenide with moments into a metal, as r²SCAN did GaV₄S₈ in our tests, though most such metals had no gap in HSE06 either.", "r²SCAN can give a metal moments that are too large, or that the real one lacks, and can choose the wrong order."], "caution": "Some of these results are doubtful; see the notes after them.", "values": {"highest_mode_slope_cm-1_per_GPa": 7.4, "highest_mode_gruneisen_parameter": 1.87, "least_gruneisen_parameter_of_modes_from_50_cm-1": -0.2, "modes": [{"frequency_cm-1": 120, "symmetry": "T1u", "allowed_in": "infrared", "gruneisen_parameter": -0.2, "slope_cm-1_per_GPa": -0.3, "kinetic_energy_and_motion": "Cu 41%, Cr 33%, S 25%"}, {"frequency_cm-1": 133, "symmetry": "T2g", "allowed_in": "Raman", "gruneisen_parameter": 1.6, "slope_cm-1_per_GPa": 2.2, "kinetic_energy_and_motion": "Cu 90%"}, {"frequency_cm-1": 141, "symmetry": "T2u", "allowed_in": "neither Raman nor infrared", "gruneisen_parameter": 0.2, "slope_cm-1_per_GPa": 0.3, "kinetic_energy_and_motion": "Cr 63%, S 37%"}, {"frequency_cm-1": 186, "symmetry": "Eu", "allowed_in": "neither Raman nor infrared", "gruneisen_parameter": 0.52, "slope_cm-1_per_GPa": 1.0, "kinetic_energy_and_motion": "Cr 83%, S 17%"}, {"frequency_cm-1": 223, "symmetry": "T1u", "allowed_in": "infrared", "gruneisen_parameter": 1.66, "slope_cm-1_per_GPa": 3.8, "kinetic_energy_and_motion": "Cr 51%, Cu 35%"}, {"frequency_cm-1": 242, "symmetry": "T1g", "allowed_in": "neither Raman nor infrared", "gruneisen_parameter": 1.14, "slope_cm-1_per_GPa": 2.8, "kinetic_energy_and_motion": "S 100%"}, {"frequency_cm-1": 248, "symmetry": "Eg", "allowed_in": "Raman", "gruneisen_parameter": 1.14, "slope_cm-1_per_GPa": 2.9, "kinetic_energy_and_motion": "S 100%"}, {"frequency_cm-1": 250, "symmetry": "A2u", "allowed_in": "neither Raman nor infrared", "gruneisen_parameter": 0.56, "slope_cm-1_per_GPa": 1.4, "kinetic_energy_and_motion": "Cr 86%"}, {"frequency_cm-1": 281, "symmetry": "T2u", "allowed_in": "neither Raman nor infrared", "gruneisen_parameter": 1.48, "slope_cm-1_per_GPa": 4.2, "kinetic_energy_and_motion": "S 63%, Cr 37%; stretches Cr–S"}, {"frequency_cm-1": 285, "symmetry": "T1u", "allowed_in": "infrared", "gruneisen_parameter": 1.32, "slope_cm-1_per_GPa": 3.9, "kinetic_energy_and_motion": "Cr 50%, S 50%; stretches Cr–S"}, {"frequency_cm-1": 286, "symmetry": "T2g", "allowed_in": "Raman", "gruneisen_parameter": 1.4, "slope_cm-1_per_GPa": 4.1, "kinetic_energy_and_motion": "S 96%"}, {"frequency_cm-1": 292, "symmetry": "Eu", "allowed_in": "neither Raman nor infrared", "gruneisen_parameter": 1.79, "slope_cm-1_per_GPa": 5.4, "kinetic_energy_and_motion": "S 83%, Cr 17%; stretches Cr–S"}, {"frequency_cm-1": 338, "symmetry": "T2g", "allowed_in": "Raman", "gruneisen_parameter": 1.95, "slope_cm-1_per_GPa": 6.8, "kinetic_energy_and_motion": "S 94%; stretches Cu–S and Cr–S"}, {"frequency_cm-1": 352, "symmetry": "T1u", "allowed_in": "infrared", "gruneisen_parameter": 1.82, "slope_cm-1_per_GPa": 6.6, "kinetic_energy_and_motion": "S 68%, Cr 30%; stretches Cr–S"}, {"frequency_cm-1": 384, "symmetry": "A1g", "allowed_in": "Raman", "gruneisen_parameter": 1.7, "slope_cm-1_per_GPa": 6.7, "kinetic_energy_and_motion": "S 100%; stretches Cu–S and Cr–S"}, {"frequency_cm-1": 384, "symmetry": "A2u", "allowed_in": "neither Raman nor infrared", "gruneisen_parameter": 1.87, "slope_cm-1_per_GPa": 7.4, "kinetic_energy_and_motion": "S 86%; stretches Cr–S"}], "bulk_modulus_GPa": 98}, "structure": {"origin_choice": 2, "cell": {"a": 9.837}, "sites": [["Cu", "8a", 0.125, 0.125, 0.125], ["Cr", "16d", 0.5, 0.5, 0.5], ["S", "32e", 0.2573, 0.2573, 0.2573]], "relaxed_in": "r²SCAN", "starting_structure": "a measured one from the Crystallography Open Database"}, "ground_state": {"method": "r²SCAN", "program": "dft", "energy_above_hull_meV_per_atom": 0, "magnetic_order": "ferromagnetic"}, "notes_on_the_results": {"notes": ["If it's really a metal, free electrons largely hide the infrared lines.", "A separate calculation of its harmonic spectrum, by frozen waves, found no imaginary mode at its own wavevectors."]}, "run_times": {"this_property": ["r²SCAN relaxation in a fixed cell, 3 runs (14 atoms, 7×7×7 k-mesh, spin-polarised): from 9 s (1 step) to 13 s (3 steps) on 16 vCPUs (AMD EPYC), summing to 31 s.", "r²SCAN finite-difference Γ-point phonons with their ground state, 3 runs (14 atoms, 7×7×7 k-mesh, spin-polarised): 3.1 to 4.0 min each on 16 vCPUs (AMD EPYC), summing to 10 min.", "Together these used 2.9 vCPU-hours."]}}